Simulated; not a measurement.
{"formula": "LaSc0.75Rh0.25O3", "space_group": "Pnma", "property": "random alloy", "of": {"alloy": "LaSc1-xRhxO3", "x": 0.25}, "method": {"name": "r²SCAN on a special quasirandom cell of 120 atoms, at 0 K and without the entropy of mixing; the gap is HSE06's without spin–orbit coupling, self-consistent on one k-point, plus what a dense mesh adds in the end members, and with degenerate band edges averaged", "program": "The DFT code, and icet 4.0 for the arrangement", "known_error": "In our tests on 13 compounds of Ru, Rh or Os without moments, to which it gave under 2.3 eV, HSE06's gap was always wider than the measured one, by 0.35 eV on average."}, "notes": ["In our tests two codes' mixing energies differed by up to 1.3 meV per atom, which here would be 0.03 eV in the interaction parameter.", "The distances are means over each shared site's 6 nearest atoms.", "The formation energy is relative to double hcp La, hcp Sc (ferromagnetic in r²SCAN, unlike the real metal; the moments lower that metal by about 40 meV per Sc atom), fcc Rh and O₂ molecules.", "Coordinates of k are in the reciprocal axes of the conventional cell."], "values": {"band_gap_eV": 3.43, "band_gap_with_spin_orbit_eV": 3.43, "gap_type": null, "bowing_at_this_x_eV": null, "end_members_gaps_in_this_structure_eV": {"LaScO3": 5.85, "LaRhO3": 2.13}, "mixing_energy_meV_per_atom": -2.9, "interaction_parameter_eV_per_shared_site": -0.078, "formation_energy_eV_per_atom": -3.475, "density_g_per_cm3": 6.25, "volume_Å3_per_atom": 13.08, "volume_above_vegards_law_percent": -0.3, "mean_nearest_neighbour_distances_Å": {"Sc–O": 2.1, "Rh–O": 2.07}}, "structure": {"cell": {"a": 5.763, "b": 8.041, "c": 5.647}, "sites": [["La", "4c", 0.0458, 0.25, 0.4893], [{"Sc": 0.75, "Rh": 0.25}, "4a", 0, 0, 0], ["O", "4c", 0.4712, 0.25, 0.5941], ["O", "8d", 0.2051, 0.5498, 0.7044]], "relaxed_in": "r²SCAN", "starting_structure": "one between the relaxed LaScO3 and LaRhO3, both begun in the structure of LaScO3, which is a measured one from the Crystallography Open Database"}, "ground_state": {"method": "r²SCAN", "program": "dft", "energy_above_hull_meV_per_atom": 2}, "notes_on_the_results": {"notes": ["The valence top has only 17% of its weight near k = (0.38, 0, 0.35) and the conduction bottom has only 20% of its weight at zone-boundary point k = (0.5, 0, 0.5), unlike an end member's, so the gap counts as neither direct nor indirect. It may be narrower in a larger cell.", "The bowing has no value, since a band edge is unlike the end members'. Taken as they stand, the gaps would give 10.78 eV.", "That figure is of the gap from near k = (0.38, 0, 0.35) to zone-boundary point k = (0.5, 0, 0.5), which is 6.45 eV in LaScO3 and 2.45 in LaRhO3.", "Among measured and predicted phases the hull is of LaScO3 (Pnma) and La2ScRhO6 (P2_1/c), and lies 5 meV per atom below the end members in this structure, from which the mixing energy is taken.", "The structure is the supercell's average, in LaScO3's symmetry, and the atoms lie up to 0.12 Å from its sites. A learned potential took the relaxation's first steps, and DFT finished it."]}, "run_times": {"this_property": ["r²SCAN single point, 2 runs (20 atoms): 14 s (36 k-points, spin-polarised) and 15 s (150 k-points) on 4 vCPUs (AMD EPYC).", "r²SCAN relaxation (20 atoms, 36 k-points, 5 steps): 15 s on 4 vCPUs (AMD EPYC).", "r²SCAN single point with band energies (20 atoms, 36 k-points, bands at 72 k-points): 9 s on 16 vCPUs (AMD EPYC).", "r²SCAN single point with band energies, 2 runs (20 atoms, 36 k-points): 11 s (bands at 15 k-points) and 14 s (bands at 19 k-points) on 4 vCPUs (AMD EPYC).", "The learned potential PET-MAD, first guess at the structure, which DFT may not use (20 atoms): 14 s on 4 vCPUs (AMD EPYC).", "r²SCAN single point, 5 runs (20 atoms): from 16 s (48 k-points) to 48 s (192 k-points) on 4 vCPUs, summing to 2.5 min.", "r²SCAN relaxation, 2 runs: 11 s (20 atoms, 72 k-points, 5 steps) and 3.0 min (120 atoms, 2×2×2 k-mesh, 6 steps) on 16 vCPUs (Intel Xeon).", "r²SCAN single point with band energies, 2 runs: 24 s (20 atoms, 96 k-points, bands at 116 k-points) and 81 s (120 atoms, 1 k-point, bands at 9 k-points) on 16 vCPUs (Intel Xeon).", "r²SCAN single point with band energies, 3 runs (20 atoms, bands at 5 k-points): from 11 s (6 k-points) to 25 s (96 k-points) on 4 vCPUs (Intel Xeon), summing to 48 s.", "The learned potential PET-MAD, relaxations of the shaken end members, with the choice of their supercell (120 atoms): 42 s on 4 vCPUs (Intel Xeon).", "HSE06 single point with band energies, 4 runs (20 atoms, bands at 5 k-points): from 39 s (24 k-points) to 61 s (6 k-points) on 16 vCPUs (Intel Xeon), summing to 3.3 min.", "icet and the learned potential PET-MAD, search for a special quasirandom structure, and its relaxation to start DFT from (120 atoms): 68 s on 4 vCPUs (AMD EPYC).", "r²SCAN+SOC single point with band energies, 2 runs (20 atoms, 6 k-points, bands at 5 k-points): 35 to 39 s each on 4 vCPUs (Intel Xeon).", "HSE06 single point with unfolded bands (120 atoms, 1 k-point, bands at 5 k-points): 89 min on 16 vCPUs (Intel Xeon).", "Together these used 26 vCPU-hours.", "Its runs, timed or not, include those on its pure end members."]}}